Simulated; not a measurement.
{"material": "amorphous SiO₂/largely crystalline HfO₂ with an oxide layer of 75% Sc and 25% La", "family": "dipole layers between amorphous silica and largely crystalline hafnia", "design": {"dopant": "La", "codopant": "Sc", "share": 75}, "added_cations_1e14_per_cm2": {"La": 1.81, "Sc": 5.44}, "method": "Learned potentials made this structure. NEP89 quenched the two films, and PET-MAD relaxed them, and then, with every mass set to 25 u, melted the middle of the stack at 5000 K, held it at 3200 K for 4.5 ps, cooled it to 1400 K in 9 ps and then to 100 K, and relaxed it. r²SCAN at 500 eV (PAW, Γ point, dipole correction) then relaxed it for up to 12 steps, towards 0.12 eV/Å. Atoms tagged 0 stayed where the potentials put them, and those tagged 2 moved as one body. The undoped stacks' and crystalline oxides' values were calculated beforehand in the DFT code, with the same PAW files. A threshold shift is the vacuum step of a blank, which is the same stack with a layer of HfO₂, less this stack's.", "check_against_measurements": "This method missed its check: for six elements, differences between mean shifts were 0.32 V off, where 0.25 was allowed and predicting no change gives 0.44. That supports a large change's direction, and not its size. The other quantities are unchecked. Measured with Sc alone, in other stacks: −0.05 V for a whole film of its oxide, with fixed charge taken out (Adachi et al., ECS Transactions 11(4), 157, 2007).", "limits": "There is no silicon channel, gate metal or fixed charge, and the layer was put at the interface by hand. The potentials have no explicit long-range electrostatics. PET-MAD's energies favour large dipoles more than r²SCAN's do, so it probably exaggerates differences between layers. The slab's free faces can set its gap. The melt's height is fixed by an assumed volume for each oxide, which the added thickness mostly repeats.", "note": "This is one small glass. Its step scatters from glass to glass by 0.6 to 1.2 V, depending on the layer, so only the mean of many is a prediction. A state's shares are as the DFT code divides it among the atoms, and another division would give other shares.", "zero_of_the_shifts": "The blank only adds HfO₂ to HfO₂, which should shift nothing, yet its vacuum step lies 0.26 ± 0.05 V from that of the stack with no layer, for an unknown cause. So the zero of these shifts is unsure by about that much, and those from the blank were mostly more negative than the measured ones.", "threshold_shift_of_all_cells_V": {"mean": -0.344, "standard_error": 0.061, "cells": 128, "mean_from_the_stack_with_no_layer": -0.079}, "r2SCAN": {"vacuum_step_hafnia_less_silica_eV": -1.522, "slab_gap_eV": 4.511, "highest_filled_state_shares": {"Si": 0.0, "O": 0.95, "Hf": 0.05, "Sc": 0.0, "La": 0.0}, "lowest_empty_state_shares": {"Si": 0.01, "O": 0.31, "Hf": 0.29, "Sc": 0.34, "La": 0.05}, "threshold_shift_V": -0.261, "largest_force_left_eV_per_angstrom": 0.09, "dopants": {"La": {"effective_coordination_number": 6.27, "oxygen_bond_angstrom": 2.483, "share_of_its_oxygens_on_Si": 0.36, "share_of_its_oxygens_on_Hf": 0.71}, "Sc": {"effective_coordination_number": 4.68, "oxygen_bond_angstrom": 2.075, "share_of_its_oxygens_on_Si": 0.44, "share_of_its_oxygens_on_Hf": 0.63}}, "Si_O_Si_bridges": 41, "oxygens_on_one_Si": 14, "O_O_bonds": 0}, "structure_from_the_learned_potentials": {"cell_angstrom": [10.5, 10.5, 29.0], "elements": "Si Si Si O O Si O Si O O O O O Si O Si O Si O O O Si O O Si O O O O O Si Si Si O Si Si O Si O O O O Si O Si O O O O O Si Si O O O Si Si O O O Si O O Si O O O O O O O O O O Hf O Hf Hf Hf O O Hf O O O O O O Hf Hf O Hf Hf O O Hf Hf O O Hf Hf Hf O O O Hf O Hf O Hf Hf O O O O O Hf O O Hf O O O O O O O O O O Hf O O O O O Hf O O Hf O O O Hf Sc O Sc O Sc Sc O O O O O O O Sc O La Sc O La O", "tags": "01111111100001010101110111110010001100111110011111000000000100001001011121112222112112211221212212122121211122121112112211112121121122212122222111111111111111111111", "positions_angstrom": [[6.223, 4.49, 6.547], [6.076, 4.19, 9.659], [8.825, 3.768, 11.152], [1.362, 5.433, 12.357], [9.151, 0.502, 13.961], [0.449, 5.75, 11.023], [0.828, 4.956, 9.63], [6.178, 8.917, 12.039], [5.715, 3.001, 14.509], [4.187, 0.811, 5.897], [7.568, 8.087, 5.998], [6.368, 3.982, 8.075], [7.666, 4.291, 5.799], [3.3, 8.275, 12.154], [9.73, 7.758, 7.48], [4.673, 2.072, 11.366], [4.166, 2.169, 8.091], [7.912, 10.142, 14.489], [9.373, 4.705, 7.734], [9.444, 5.258, 11.423], [3.565, 2.391, 12.563], [2.181, 1.756, 13.248], [4.89, 8.663, 6.352], [3.799, 1.614, 15.863], [2.978, 0.156, 15.601], [3.869, 7.072, 11.231], [5.626, 5.71, 9.942], [6.398, 7.326, 11.935], [3.679, 10.112, 8.19], [10.27, 10.38, 7.207], [6.924, 9.438, 9.004], [9.988, 9.17, 8.221], [6.169, 7.696, 6.807], [6.127, 0.39, 8.372], [5.27, 6.271, 11.407], [1.786, 6.155, 13.78], [9.416, 6.224, 5.45], [9.2, 7.764, 5.945], [9.631, 3.068, 9.912], [4.919, 3.282, 10.344], [2.883, 0.394, 13.931], [0.482, 7.32, 10.76], [0.872, 8.885, 10.505], [8.571, 9.499, 8.898], [10.389, 3.931, 8.746], [5.139, 5.149, 12.545], [6.531, 9.517, 10.579], [7.336, 3.886, 10.601], [2.28, 9.142, 11.273], [9.01, 2.889, 12.48], [9.216, 4.729, 6.104], [3.746, 9.859, 6.57], [6.428, 7.874, 8.431], [5.076, 3.48, 5.942], [2.205, 9.547, 6.03], [0.645, 10.102, 5.874], [0.906, 2.618, 6.204], [0.977, 9.071, 8.841], [0.717, 1.18, 5.402], [2.583, 7.557, 13.449], [3.995, 2.358, 6.471], [5.842, 6.102, 6.509], [2.51, 2.918, 6.079], [4.596, 0.791, 8.853], [4.182, 0.866, 10.396], [0.59, 2.769, 7.824], [10.373, 3.712, 5.528], [1.103, 1.45, 12.152], [10.183, 8.895, 5.179], [1.556, 2.683, 14.425], [5.902, 1.486, 12.211], [2.827, 5.12, 14.586], [9.747, 4.641, 21.999], [2.764, 0.867, 18.297], [7.978, 4.945, 17.778], [1.0, 8.527, 19.78], [0.998, 0.506, 22.292], [6.246, 8.414, 23.389], [2.742, 3.167, 23.391], [6.246, 9.888, 22.0], [6.407, 3.554, 18.371], [9.817, 1.911, 19.698], [6.246, 1.915, 21.806], [0.996, 0.692, 20.15], [4.533, 8.542, 20.013], [4.494, 1.871, 23.764], [0.996, 1.876, 23.764], [4.534, 0.78, 20.196], [6.082, 2.05, 19.746], [9.746, 3.169, 23.391], [2.748, 9.891, 22.006], [9.753, 7.45, 19.601], [6.243, 3.166, 23.391], [5.304, 6.618, 15.244], [0.996, 7.124, 23.765], [9.749, 8.418, 23.393], [6.089, 2.496, 16.449], [2.747, 1.918, 21.806], [0.94, 3.191, 19.971], [4.496, 0.504, 22.291], [4.494, 5.752, 22.285], [4.861, 4.932, 14.476], [6.249, 7.164, 21.802], [5.89, 8.667, 17.875], [7.992, 1.871, 23.762], [1.116, 10.005, 18.239], [0.658, 4.023, 16.565], [2.708, 2.194, 19.735], [7.997, 7.121, 23.758], [0.996, 5.757, 22.288], [6.292, 7.423, 19.646], [0.992, 4.318, 23.818], [9.298, 3.666, 18.772], [6.227, 6.07, 18.063], [4.529, 6.003, 20.168], [4.495, 4.312, 23.812], [0.681, 4.577, 18.543], [8.004, 6.035, 20.054], [9.752, 1.92, 21.808], [2.747, 8.416, 23.391], [1.539, 10.361, 16.22], [7.904, 3.286, 16.359], [8.487, 5.729, 15.931], [7.931, 1.115, 20.051], [7.994, 4.313, 23.814], [8.026, 8.572, 19.578], [9.749, 9.89, 22.004], [9.943, 0.783, 18.072], [4.443, 3.298, 19.939], [6.245, 4.638, 21.999], [2.831, 7.447, 19.635], [5.94, 1.027, 17.962], [4.498, 7.119, 23.758], [2.745, 7.168, 21.804], [9.757, 7.17, 21.805], [2.645, 3.761, 18.212], [7.995, 5.753, 22.287], [1.083, 5.99, 19.998], [2.743, 4.64, 22.003], [7.996, 0.502, 22.291], [4.498, 9.561, 23.816], [7.995, 9.562, 23.817], [0.998, 9.566, 23.821], [4.553, 4.782, 18.505], [4.413, 10.032, 18.564], [6.804, 0.628, 15.303], [9.665, 7.309, 16.046], [4.626, 4.061, 16.492], [4.527, 7.722, 16.655], [9.773, 0.914, 12.134], [4.126, 9.541, 15.826], [0.468, 6.39, 14.703], [10.203, 9.808, 11.081], [4.619, 9.193, 12.527], [10.02, 8.59, 17.683], [2.863, 8.801, 18.079], [3.383, 6.369, 17.894], [2.538, 3.401, 16.087], [9.785, 6.112, 18.024], [9.661, 3.859, 14.806], [5.165, 1.096, 13.945], [8.385, 8.936, 15.487], [7.968, 9.991, 17.688], [7.046, 9.584, 13.215]]}, "structure_after_r2SCAN": {"cell_angstrom": [10.5, 10.5, 29.0], "elements": "Si Si Si O O Si O Si O O O O O Si O Si O Si O O O Si O O Si O O O O O Si Si Si O Si Si O Si O O O O Si O Si O O O O O Si Si O O O Si Si O O O Si O O Si O O O O O O O O O O Hf O Hf Hf Hf O O Hf O O O O O O Hf Hf O Hf Hf O O Hf Hf O O Hf Hf Hf O O O Hf O Hf O Hf Hf O O O O O Hf O O Hf O O O O O O O O O O Hf O O O O O Hf O O Hf O O O Hf Sc O Sc O Sc Sc O O O O O O O Sc O La Sc O La O", "tags": "01111111100001010101110111110010001100111110011111000000000100001001011121112222112112211221212212122121211122121112112211112121121122212122222111111111111111111111", "positions_angstrom": [[6.223, 4.49, 6.547], [6.133, 4.264, 9.64], [8.877, 3.881, 11.176], [1.628, 5.426, 12.251], [9.362, 0.473, 13.68], [0.613, 5.764, 11.002], [0.861, 4.954, 9.593], [6.263, 8.934, 11.999], [6.033, 3.023, 14.33], [4.187, 0.811, 5.897], [7.568, 8.087, 5.998], [6.368, 3.982, 8.075], [7.666, 4.291, 5.799], [3.384, 8.386, 12.088], [9.73, 7.758, 7.48], [4.807, 2.049, 11.336], [4.166, 2.169, 8.091], [8.161, 10.163, 14.327], [9.373, 4.705, 7.734], [9.641, 5.283, 11.527], [3.74, 2.415, 12.534], [2.299, 1.783, 13.082], [4.89, 8.663, 6.352], [3.967, 1.603, 15.508], [3.147, 0.138, 15.305], [3.915, 7.225, 11.092], [5.54, 5.747, 9.816], [6.442, 7.339, 11.833], [3.679, 10.112, 8.19], [10.27, 10.38, 7.207], [6.93, 9.448, 8.982], [9.988, 9.17, 8.221], [6.169, 7.696, 6.807], [6.127, 0.39, 8.372], [5.262, 6.35, 11.279], [2.035, 6.157, 13.673], [9.416, 6.224, 5.45], [9.2, 7.764, 5.945], [9.629, 3.099, 9.937], [5.101, 3.24, 10.319], [2.849, 0.332, 13.68], [0.613, 7.336, 10.777], [0.93, 8.912, 10.493], [8.571, 9.499, 8.898], [10.389, 3.931, 8.746], [5.103, 5.206, 12.388], [6.594, 9.56, 10.558], [7.436, 4.21, 10.588], [2.319, 9.247, 11.26], [9.012, 2.951, 12.466], [9.216, 4.729, 6.104], [3.746, 9.859, 6.57], [6.428, 7.874, 8.431], [5.076, 3.48, 5.942], [2.205, 9.547, 6.03], [0.645, 10.102, 5.874], [0.906, 2.618, 6.204], [0.977, 9.071, 8.841], [0.717, 1.18, 5.402], [2.757, 7.597, 13.387], [3.995, 2.358, 6.471], [5.842, 6.102, 6.509], [2.51, 2.918, 6.079], [4.596, 0.791, 8.853], [4.208, 0.871, 10.396], [0.59, 2.769, 7.824], [10.373, 3.712, 5.528], [1.229, 1.648, 11.927], [10.183, 8.895, 5.179], [1.7, 2.702, 14.282], [6.057, 1.432, 12.117], [3.061, 5.134, 14.494], [10.096, 4.729, 21.767], [3.086, 0.991, 18.032], [8.313, 5.084, 17.665], [1.352, 8.622, 19.586], [1.347, 0.594, 22.06], [6.596, 8.503, 23.157], [3.092, 3.256, 23.159], [6.596, 9.977, 21.768], [6.773, 3.67, 18.193], [10.156, 2.014, 19.476], [6.595, 2.004, 21.574], [1.349, 0.785, 19.923], [4.864, 8.648, 19.797], [4.844, 1.96, 23.532], [1.346, 1.965, 23.532], [4.868, 0.877, 19.964], [6.419, 2.151, 19.525], [10.095, 3.258, 23.159], [3.097, 9.979, 21.773], [10.107, 7.555, 19.386], [6.592, 3.255, 23.159], [5.563, 6.615, 15.042], [1.346, 7.213, 23.533], [10.099, 8.507, 23.161], [6.516, 2.6, 16.243], [3.096, 2.007, 21.574], [1.282, 3.278, 19.776], [4.845, 0.593, 22.059], [4.843, 5.841, 22.052], [5.095, 4.922, 14.321], [6.599, 7.253, 21.57], [6.189, 8.776, 17.645], [8.341, 1.96, 23.53], [1.435, 10.094, 18.047], [0.96, 4.065, 16.409], [3.047, 2.289, 19.505], [8.346, 7.21, 23.526], [1.345, 5.846, 22.056], [6.593, 7.531, 19.412], [1.342, 4.407, 23.586], [9.637, 3.766, 18.598], [6.528, 6.178, 17.847], [4.856, 6.093, 19.944], [4.844, 4.401, 23.58], [1.021, 4.667, 18.354], [8.345, 6.091, 19.777], [10.102, 2.009, 21.576], [3.096, 8.505, 23.159], [1.77, 10.323, 16.037], [8.285, 3.396, 16.182], [8.735, 5.885, 15.823], [8.273, 1.197, 19.814], [8.344, 4.402, 23.582], [8.34, 8.639, 19.385], [10.098, 9.979, 21.772], [10.285, 0.896, 17.853], [4.784, 3.389, 19.712], [6.595, 4.726, 21.767], [3.174, 7.54, 19.412], [6.259, 1.14, 17.742], [4.847, 7.208, 23.526], [3.094, 7.256, 21.572], [10.106, 7.259, 21.573], [2.969, 3.87, 18.02], [8.344, 5.841, 22.055], [1.435, 6.088, 19.802], [3.092, 4.729, 21.77], [8.345, 0.591, 22.059], [4.848, 9.65, 23.584], [8.344, 9.651, 23.585], [1.348, 9.655, 23.589], [4.882, 4.865, 18.278], [4.735, 10.147, 18.325], [7.142, 0.695, 15.189], [9.962, 7.396, 15.894], [4.926, 4.043, 16.316], [4.832, 7.804, 16.412], [9.902, 1.057, 11.896], [4.377, 9.592, 15.482], [0.694, 6.372, 14.562], [10.247, 9.833, 11.031], [4.72, 9.259, 12.472], [10.326, 8.696, 17.538], [3.2, 8.901, 17.86], [3.725, 6.471, 17.668], [2.79, 3.378, 15.908], [10.175, 6.217, 17.818], [9.961, 3.996, 14.618], [5.426, 1.057, 13.894], [8.684, 9.002, 15.34], [8.296, 10.095, 17.525], [7.129, 9.572, 13.199]]}, "run_times": ["melt and quench of 2 cells with the learned potential PET-MAD, 64 runs (164 atoms): 1,986 to 5,424 s each on 4 vCPUs (AMD EPYC, Intel Xeon).", "r²SCAN relaxation, 128 runs (164 atoms): 110 to 802 s each on 16 vCPUs (AMD EPYC, Intel Xeon).", "HSE06 single point, 4 runs (164 atoms): 373 to 626 s each on 16 vCPUs (AMD EPYC, Intel Xeon)."]}